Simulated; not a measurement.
{"formula": "Cd(NH3)2F2", "space_group": "C2/m", "property": "refractive index and optical absorption", "method": {"name": "r²SCAN+rVV10 by independent particles, moved to HSE06's gap, without excitons, local fields, phonons or spin–orbit coupling", "program": "dft", "known_error": "In our tests on 54 crystals with direct gaps over 1.2 eV, it missed the refractive index measured below the gap by 3% on average, while Abbe numbers were about a quarter too high, and absorption near the edge was often only half the measured."}, "notes": ["Local fields would lower the index and the absorption most for light polarised perpendicular to its chains.", "The onsets rest on HSE06's gap, which is too narrow in such halides, and leave out excitons, which lower a real edge and so take back part of that error. In our tests on five, that gap lay from 1.5 eV under the measured edge of absorption to 0.3 above it.", "The remaining notes are on the crystal's structure and ground state.", "The gap in r²SCAN+rVV10 is typically 20 to 30% too narrow, by our tests."], "structure": {"cell": {"a": 7.749, "b": 6.972, "c": 3.497, "beta": 97.49}, "sites": [["Cd", "2a", 0, 0, 0], ["N", "4i", 0.2926, 0, 0.0618], ["H", "4i", 0.3333, 0, 0.7976], ["H", "8j", 0.1505, 0.3828, 0.7956], ["F", "4h", 0, 0.2174, 0.5]], "relaxed_in": "r²SCAN+rVV10", "starting_structure": "a guess, made by putting other elements into another crystal's structure, and relaxing or resizing it with learned potentials"}, "values": {"refractive_index_at_long_wavelengths": 1.55, "electronic_permittivity": 2.42, "refractive_index_at_589_nm": 1.57, "refractive_index_at_589_nm_by_polarisation": {"along b": 1.55, "at 19° from c": 1.56, "at 26° from a": 1.59}, "birefringence_at_long_wavelengths": 0.031, "birefringence_at_589_nm": 0.034, "abbe_number": 67, "onset_of_direct_absorption_at_1_per_μm_eV": 6.39, "onset_above_band_gap_eV": 1.09, "onset_of_direct_absorption_at_10_per_μm_eV": 7.29, "direct_absorption_at_589_nm_per_μm": 0, "efficiency_of_an_ideal_solar_cell_0.5_μm_thick_by_direct_absorption_percent": 0.0}, "ground_state": {"method": "r²SCAN+rVV10", "program": "dft", "energy_above_hull_meV_per_atom": 0, "magnetic_order": "none"}, "notes_on_the_results": {"notes": ["Every transition is moved up by 1.30 eV, which makes the least direct gap 5.58 eV, as in HSE06. The band gap in HSE06 is 5.30 eV, and without phonons nothing is absorbed between the two.", "The transition across r²SCAN+rVV10's least direct gap, at Γ, is forbidden or nearly so: its Kane energy 2|p|²/m is under 0.01 eV. The first transition at that point whose mean Kane energy is 1 eV or more lies 0.83 eV higher.", "Direct absorption that is under 1 per μm, but can still matter in a thick piece, begins at the least direct gap of 5.58 eV.", "Some polarisation reaches 1 per μm at 6.14 eV, and at 6.76 eV all of them do, a spread of 0.62 eV. The first polarisation lies at 33° from a and the last along b, 90° apart.", "Up to 13 eV, the mean ε₂, smoothed by 0.1 eV, has peaks of 1.8 at 9.8 eV and 1.4 at 11.9 eV."]}, "run_times": {"this_property": ["HSE06 single point with band energies (11 atoms, 75 k-points, bands at 4 k-points): 11 s on 16 vCPUs (Intel Xeon).", "r²SCAN+rVV10 single point with independent-particle optics (11 atoms, 180 k-points, 45-point k-mesh for the optics, 51 bands, k·p interpolation between the k-points): 53 s on 4 vCPUs (Intel Xeon).", "r²SCAN+rVV10 single point with independent-particle optics (11 atoms, 180 k-points, 1 k-point for the optics, 17 empty bands): 22 s on 4 vCPUs (Intel Xeon).", "Together these used 7.9 vCPU-minutes."]}}